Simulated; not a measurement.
{"formula": "ThHg2", "space_group": "P6_3/mmc", "property": "electric field gradients and quadrupole couplings", "method": {"name": "r²SCAN", "program": "dft", "known_error": "These runs use's own PAW data, which differ from the ground state's."}, "notes": ["The gradients are for atoms at rest. Vzz is the tensor's principal value of largest size. A coupling is the size of eQVzz/h, for the isotope's tabulated quadrupole moment Q (Stone, IAEA, INDC(NDS)-0833, 2021).", "Spin–orbit coupling is left out, which can move the gradients at and beside Th and Hg. In our tests it moved some heavy elements' by next to nothing, and Bi's in Bi₂Se₃ by over half.", "We haven't compared a gradient at Th and Hg with measurement, so the known error doesn't cover it."], "caution": "Some of these results are doubtful; see the notes after them.", "values": {"sites": {"Th": {"Vzz_1e21_V_per_m2": -3.34, "asymmetry": 0.0, "isotope": "229Th", "quadrupole_coupling_size_MHz": 251, "highest_NQR_line_MHz": 75.3}, "Hg": {"Vzz_1e21_V_per_m2": 10.7, "asymmetry": 0.0, "Vzz_axis": "along c (towards a neighbouring Hg)", "isotope": "201Hg", "quadrupole_coupling_size_MHz": 100, "highest_NQR_line_MHz": 50.2}}}, "structure": {"cell": {"a": 4.859, "c": 7.588}, "sites": [["Th", "2b", 0, 0, 0.25], ["Hg", "4f", "1/3", "2/3", 0.044]], "relaxed_in": "r²SCAN", "starting_structure": "a measured one from the Crystallography Open Database"}, "ground_state": {"method": "r²SCAN", "program": "dft", "energy_above_hull_meV_per_atom": 0, "magnetic_order": "none"}, "notes_on_the_results": {"notes": ["At Th, a coarser mesh of k-points may change the gradient by up to a quarter, or by 0.04 × 10²¹ V/m² where it is small.", "The remaining notes are on the crystal's structure and ground state.", "Only estimates put some other structures of this formula higher, so one may still be lower. They rest on stored DFT results in the DFT code's r²SCAN."]}, "run_times": {"this_property": ["r²SCAN single point with electric field gradients (6 atoms, 3,179 k-points): 55 s on 4 vCPUs (Intel Xeon).", "r²SCAN single point with electric field gradients on a coarser k-mesh as a check (6 atoms, 1,521 k-points): 34 s on 4 vCPUs (Intel Xeon).", "Together these used 5.9 vCPU-minutes."]}}